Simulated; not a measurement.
{"formula": "Tl2Hg3S4", "space_group": "C2/c", "property": "relaxed structure and ground state", "method": {"name": "rVV10", "program": "VASP 6.6.1", "in_general": "The crystal is relaxed with density functional theory in VASP, a plane-wave PAW code, using rVV10, a nonlocal van der Waals functional, with spin. DFT starts from a learned potential's guess (PET-MAD or PET-OMat) where that lies near the starting structure, and from the starting structure too where the guess goes far. A few collinear magnetic orders are tried wherever a moment survives, and the relaxation keeps the starting symmetry unless such an order lowers it. All this is at 0 K, for perfectly ordered crystals, without zero-point energy, spin–orbit coupling or a Hubbard U. VASP gives the energies, forces and stresses, and our own optimiser moves the atoms and the cell, with the stress corrected for the finite cutoff.", "caveats": ["Spin–orbit coupling, which is left out, may narrow this gap. In our tests on 202 insulators with thallium, pooled over methods from PBE and r²SCAN to hybrids and G₀W₀, it took 0.15 eV off the gap in the median, and up to 1.0."]}, "structure": {"cell": {"a": 11.804, "b": 6.839, "c": 13.32, "beta": 115.13}, "sites": [["Tl", "8f", 0.1767, 0.0775, 0.0511], ["Hg", "4e", 0, 0.1229, 0.25], ["Hg", "8f", 0.0593, 0.389, 0.6521], ["S", "8f", 0.0878, 0.3486, 0.4274], ["S", "8f", 0.1806, 0.1138, 0.7554]], "relaxed_in": "rVV10", "starting_structure": "a measured one from the Crystallography Open Database", "before_relaxation": {"space_group": "C2/c", "cell": {"a": 11.493, "b": 6.695, "c": 12.937, "beta": 114.98}, "sites": [["Tl", "8f", 0.174, 0.0785, 0.0494], ["Hg", "4e", 0, 0.1252, 0.25], ["Hg", "8f", 0.0616, 0.3869, 0.6522], ["S", "8f", 0.0871, 0.3527, 0.4256], ["S", "8f", 0.1787, 0.1093, 0.7566]]}}, "values": {"volume_Å3_per_atom": 27.04, "density_g_per_cm3": 7.77, "formation_energy_eV_per_atom": -0.226, "band_gap_eV": 1.3, "least_direct_gap_eV": 1.5, "magnetic_order": "none"}, "measured": ["Measured at an unlisted temperature: a = 11.493 Å, b = 6.695 Å, c = 12.937 Å and β = 114.98° (Johnsen et al., Chemistry of Materials, 2011; COD 4000817). The relaxed volume is 7.9% larger. In the measured cell, the relaxed fractional coordinates put every atom within 0.05 Å of its measured place."], "notes_on_the_results": {"notes": ["Relaxed Tl₂Hg₃S₄: space group C2/c, 18 atoms in the primitive cell, 27.04 Å³ per atom, 7.77 g/cm³", "Neighbours: Tl has 4 S at 3.00 to 3.29 Å, 1 Tl at 3.52 Å and 1 Hg at 3.64 Å [TlS₄, all to one side, with angles of 71 to 159°; 1 more S at 3.75 Å]. Hg1 has 4 S (2 at 2.64 and 2 at 2.65 Å) [HgS₄ tetrahedron, angles 105 to 113°]. Hg2 has 4 S (2 at 2.41, 1 at 3.16 and 1 at 3.18 Å, the nearest two 167° apart), 1 Hg at 3.44 Å and 1 Tl at 3.64 Å [HgS₄, with angles of 85 to 167°]. S1 has 3 Hg (1 at 2.41, 1 at 2.64 and 1 at 3.16 Å, the nearest two 96° apart) and 2 Tl at 3.10 and 3.29 Å. S2 has 3 Hg (1 at 2.41, 1 at 2.65 and 1 at 3.18 Å, the nearest two 101° apart) and 2 Tl at 3.00 and 3.20 Å.", "Formation energy: −0.226 eV per atom, from hcp Tl (space group P6_3/mmc), bcc Hg (space group Im-3m; rVV10 puts this form 18 meV per atom lower than α-Hg) and orthorhombic S₈ (space group Fddd).", "Magnetism: no moments survive from a start with parallel spins.", "Band gap (rVV10): 1.30 eV, indirect, from a point near k = (0.63, 0.44, −0.18) to Γ. The least direct gap is 1.50 eV, at Γ. Spin–orbit coupling, which is left out, may narrow this gap. In our tests on 202 insulators with thallium, pooled over methods from PBE and r²SCAN to hybrids and G₀W₀, it took 0.15 eV off the gap in the median, and up to 1.0. Here k is in the reciprocal axes of the conventional cell."]}, "run_times": {"this_calculation": ["VASP, rVV10 single point (18 atoms, 15 k-points, spin-polarised, light settings): 1.8 min on 32 vCPUs (AMD EPYC).", "The learned potential PET-OMat, finite-difference Hessian to precondition DFT's relaxation, 2 runs (18 atoms): 9 to 10 s each on 4 vCPUs (AMD EPYC).", "VASP, rVV10 relaxation, 2 runs (18 atoms): 4.6 min (15 k-points, 5 steps) and 6.4 min (50 k-points, 3 steps) on 32 vCPUs (AMD EPYC).", "VASP, rVV10 single point with band energies (18 atoms, 24 k-points, bands at 141 k-points): 8.8 min on 32 vCPUs (AMD EPYC).", "Together these used 12 vCPU-hours."]}}